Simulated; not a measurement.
{"formula": "Nb2Ni3Ir3", "space_group": "Pmmm", "property": "Mössbauer parameters", "of": {"nucleus": "193Ir"}, "method": {"name": "r²SCAN", "program": "dft", "known_error": "These runs use's own PAW data, which differ from the ground state's."}, "notes": ["Spin–orbit coupling is left out, which can move the gradients at and beside Ir. In our tests it moved some heavy elements' by next to nothing, and Bi's in Bi₂Se₃ by over half."], "structure": {"cell": {"a": 3.717, "b": 3.822, "c": 7.638}, "sites": [["Nb", "2q", 0, 0, 0.2452], ["Ni", "1b", 0.5, 0, 0], ["Ni", "1e", 0, 0.5, 0], ["Ni", "1g", 0, 0.5, 0.5], ["Ir", "1d", 0.5, 0, 0.5], ["Ir", "2t", 0.5, 0.5, 0.2415]], "relaxed_in": "r²SCAN", "starting_structure": "a calculated one from the Alexandria database"}, "values": {"sites": {"Ir1": {"isomer_shift_mm_per_s": 0.72, "quadrupole_splitting_mm_per_s": 1.88, "Vzz_1e21_V_per_m2": 11.7, "asymmetry": 0.47, "Vzz_axis": "along a"}, "Ir2": {"isomer_shift_mm_per_s": 1.03, "quadrupole_splitting_mm_per_s": 1.55, "Vzz_1e21_V_per_m2": 9.95, "asymmetry": 0.23, "Vzz_axis": "along a"}}, "mean_isomer_shift_mm_per_s": 0.93}, "ground_state": {"method": "r²SCAN", "program": "dft", "energy_above_hull_meV_per_atom": 46, "magnetic_order": "none"}, "notes_on_the_results": {"notes": ["The parameters are for atoms at rest. Velocities are for the γ ray of 73 keV. The splitting has the sign of eQVzz, for the ground level's tabulated quadrupole moment Q of +751 mb (Stone, IAEA, INDC(NDS)-0833, 2021). A site's number counts its element's sites in the structure's order.", "By Löwdin's projections in the DFT code, Ir1's d orbitals hold 7.98 electrons, and dxy + dx²−y² − (dxz + dyz)/2 − dz² is −0.03, with z along the axis of Vzz; Ir2's d orbitals hold 7.99 electrons, and dxy + dx²−y² − (dxz + dyz)/2 − dz² is −0.02, with z along the axis of Vzz. These counts move charge from anions to cations, so they compare only between sites with like neighbours, and to about 0.03 electron. A positive imbalance makes Vzz more positive, but uneven p orbitals, which aren't counted, often outweigh it.", "The isomer shift is against Ir metal, from the density at the nucleus by a straight line that is fitted to the measured shifts of 7 sites. So few sites make the known error itself unsure, and five of them are complex ions, which we calculated in salts of our own choice."]}, "run_times": {"this_property": ["r²SCAN single point with electric field gradients (8 atoms, 3,584 k-points): 56 s on 4 vCPUs (Intel Xeon).", "r²SCAN single point with electric field gradients on a coarser k-mesh as a check (8 atoms, 1,716 k-points): 82 s on 4 vCPUs (Intel Xeon).", "r²SCAN single point (8 atoms, 800 k-points): 50 s on 4 vCPUs (AMD EPYC).", "Together these used 13 vCPU-minutes."]}}